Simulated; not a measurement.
{"formula": "SrHfS3", "space_group": "Pmc2_1", "property": "electric field gradients and quadrupole couplings", "method": {"name": "r²SCAN", "program": "dft", "known_error": "In our tests on 74 crystals, 83 quadrupole couplings of various elements lay typically 10% from the measured ones, and within 25% four times in five, though small ones can be far off."}, "notes": ["The gradients are for atoms at rest. Vzz is the tensor's principal value of largest size. A coupling is the size of eQVzz/h, for the isotope's tabulated quadrupole moment Q (Stone, IAEA, INDC(NDS)-0833, 2021). A site's number counts its element's sites in the structure's order.", "Spin–orbit coupling is left out, which can move the gradients at and beside Hf. In our tests it moved some heavy elements' by next to nothing, and Bi's in Bi₂Se₃ by over half.", "The remaining notes are on the crystal's structure and ground state.", "The gap in r²SCAN is typically 20 to 30% too narrow, by our tests.", "With spin–orbit coupling a gap in r²SCAN is usually too narrow, so it needn't be nearer the real one than the gap without."], "caution": "The crystal's structure or ground state is in some doubt; see the notes after the results.", "values": {"sites": {"Sr": {"Vzz_1e21_V_per_m2": 6.73, "asymmetry": 0.76, "isotope": "87Sr", "quadrupole_coupling_size_MHz": 49.7, "highest_NQR_line_MHz": 7.87}, "Hf": {"Vzz_1e21_V_per_m2": 7.88, "asymmetry": 0.01, "isotope": "177Hf", "quadrupole_coupling_size_MHz": 642, "highest_NQR_line_MHz": 138}, "S1": {"Vzz_1e21_V_per_m2": 1.69, "asymmetry": 0.02, "Vzz_axis": "along a (towards a neighbouring Hf)", "isotope": "33S", "quadrupole_coupling_size_MHz": 2.83, "highest_NQR_line_MHz": 1.42}, "S2": {"Vzz_1e21_V_per_m2": 1.93, "asymmetry": 0.3, "Vzz_axis": "at 15° to its shortest bond (to Hf)", "isotope": "33S", "quadrupole_coupling_size_MHz": 3.24, "highest_NQR_line_MHz": 1.64}, "S3": {"Vzz_1e21_V_per_m2": 2.04, "asymmetry": 0.53, "Vzz_axis": "at 16° to its shortest bond (to Hf)", "isotope": "33S", "quadrupole_coupling_size_MHz": 3.42, "highest_NQR_line_MHz": 1.79}}}, "structure": {"cell": {"a": 5.057, "b": 6.828, "c": 6.828}, "sites": [["Sr", "2a", 0, 0.2334, 0], ["Hf", "2b", 0.5, 0.2523, 0.4835], ["S", "2a", 0, 0.2467, 0.4805], ["S", "2b", 0.5, 0.0692, 0.8014], ["S", "2b", 0.5, 0.4278, 0.1601]], "relaxed_in": "r²SCAN", "starting_structure": "a calculated one from the Alexandria database"}, "ground_state": {"method": "r²SCAN", "program": "dft", "energy_above_hull_meV_per_atom": 62, "magnetic_order": "none"}, "notes_on_the_results": {"notes": ["By Löwdin's projections, S1's p orbital along the axis of Vzz holds 1.54 electrons, and the two across it 1.63 each on average; S2's p orbital along the axis of Vzz holds 1.54 electrons, and the two across it 1.61 each on average; S3's p orbital along the axis of Vzz holds 1.54 electrons, and the two across it 1.61 each on average. These counts move charge from anions to cations, so they compare only between sites with like neighbours, and to about 0.03 electron. In our tests an imbalance of under 0.2 electron followed the gradient poorly.", "The remaining notes are on the crystal's structure and ground state.", "The crystal lies 62 meV per atom above another structure of this formula, one from OQMD in space group Pnma."]}, "run_times": {"this_property": ["r²SCAN single point with electric field gradients (10 atoms, 160 k-points): 33 s on 4 vCPUs (Intel Xeon).", "r²SCAN single point (10 atoms, 160 k-points): 28 s on 4 vCPUs (Intel Xeon).", "Together these used 4.1 vCPU-minutes."]}}